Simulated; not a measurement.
{"formula": "Na3Sr(CO3)(PO4)", "space_group": "P2_1", "property": "infrared spectrum", "method": {"name": "r²SCAN, from the harmonic vibrations at Γ and the Born charges", "program": "dft", "known_error": "In our tests of r²SCAN on 200 measured infrared and Raman lines of 41 crystals, half of the frequencies were within 1.6% and nine in ten within 7%, soft ones worst, but no intensity was compared with a measurement."}, "notes": ["By symmetry, the optical modes are 38A + 37B, seen in both Raman and infrared spectra.", "Only a few kinds of bond are examined in naming a mode's motion, so it may also stretch others.", "The lines are at their harmonic, transverse frequencies. Stability away from Γ wasn't calculated. Intensities are areas, averaged over directions and for a mole of the formula as it's written. A relative one has the largest as 100. Brackets give the direction of the field that is absorbed. Only the main shares of the kinetic energy are given.", "The remaining notes are on the crystal's structure and ground state.", "The gap in r²SCAN is typically 20 to 30% too narrow, by our tests."], "caution": "The crystal's structure or ground state is in some doubt; see the notes after the results.", "values": {"infrared_active_lines": 75, "strongest_line_cm-1": 1479, "its_intensity_km_per_mol": 1235, "total_intensity_km_per_mol": 6211, "highest_polar_longitudinal_frequency_cm-1": 1536, "lines": [{"frequency_cm-1": 45, "symmetry": "B (⊥ b)", "relative_intensity": 0, "raman_active": true, "kinetic_energy": "O 61%, Na 19%, Sr 16%"}, {"frequency_cm-1": 51, "symmetry": "A (∥ b)", "relative_intensity": 2, "raman_active": true, "kinetic_energy": "O 58%, Na 27%"}, {"frequency_cm-1": 78, "symmetry": "A (∥ b)", "relative_intensity": 1, "raman_active": true, "kinetic_energy": "Sr 39%, O 38%, Na 17%"}, {"frequency_cm-1": 82, "symmetry": "B (⊥ b)", "relative_intensity": 0, "raman_active": true, "kinetic_energy": "O 44%, Na 27%, Sr 21%"}, {"frequency_cm-1": 86, "symmetry": "A (∥ b)", "relative_intensity": 0, "raman_active": true, "kinetic_energy": "O 65%, Na 20%"}, {"frequency_cm-1": 87, "symmetry": "B (⊥ b)", "relative_intensity": 0, "raman_active": true, "kinetic_energy": "O 44%, Na 32%, Sr 21%"}, {"frequency_cm-1": 91, "symmetry": "A (∥ b)", "relative_intensity": 0, "raman_active": true, "kinetic_energy": "Na 76%"}, {"frequency_cm-1": 102, "symmetry": "B (⊥ b)", "relative_intensity": 4, "raman_active": true, "kinetic_energy": "Na 80%"}, {"frequency_cm-1": 103, "symmetry": "A (∥ b)", "relative_intensity": 0, "raman_active": true, "kinetic_energy": "O 34%, Sr 32%, Na 23%"}, {"frequency_cm-1": 112, "symmetry": "A (∥ b)", "relative_intensity": 0, "raman_active": true, "kinetic_energy": "Na 49%, O 45%"}, {"frequency_cm-1": 116, "symmetry": "A (∥ b)", "relative_intensity": 5, "raman_active": true, "kinetic_energy": "Na 58%, O 31%"}, {"frequency_cm-1": 119, "symmetry": "B (⊥ b)", "relative_intensity": 0, "raman_active": true, "kinetic_energy": "O 71%"}, {"frequency_cm-1": 124, "symmetry": "B (⊥ b)", "relative_intensity": 4, "raman_active": true, "kinetic_energy": "O 42%, Sr 30%"}, {"frequency_cm-1": 130, "symmetry": "A (∥ b)", "relative_intensity": 2, "raman_active": true, "kinetic_energy": "Na 67%, O 20%"}, {"frequency_cm-1": 132, "symmetry": "B (⊥ b)", "relative_intensity": 2, "raman_active": true, "kinetic_energy": "O 51%, Na 37%"}, {"frequency_cm-1": 135, "symmetry": "A (∥ b)", "relative_intensity": 3, "raman_active": true, "kinetic_energy": "O 50%, Sr 25%, Na 16%"}, {"frequency_cm-1": 137, "symmetry": "B (⊥ b)", "relative_intensity": 3, "raman_active": true, "kinetic_energy": "O 53%, Na 39%"}, {"frequency_cm-1": 139, "symmetry": "A (∥ b)", "relative_intensity": 1, "raman_active": true, "kinetic_energy": "Na 48%, Sr 26%, O 24%"}, {"frequency_cm-1": 154, "symmetry": "A (∥ b)", "relative_intensity": 0, "raman_active": true, "kinetic_energy": "O 70%, Na 19%"}, {"frequency_cm-1": 154, "symmetry": "B (⊥ b)", "relative_intensity": 3, "raman_active": true, "kinetic_energy": "O 47%, Na 38%"}, {"frequency_cm-1": 159, "symmetry": "B (⊥ b)", "relative_intensity": 2, "raman_active": true, "kinetic_energy": "Na 66%, O 20%"}, {"frequency_cm-1": 162, "symmetry": "A (∥ b)", "relative_intensity": 0, "raman_active": true, "kinetic_energy": "Na 45%, O 37%, Sr 15%"}, {"frequency_cm-1": 173, "symmetry": "B (⊥ b)", "relative_intensity": 4, "raman_active": true, "kinetic_energy": "O 48%, Na 28%, Sr 17%"}, {"frequency_cm-1": 175, "symmetry": "A (∥ b)", "relative_intensity": 0, "raman_active": true, "kinetic_energy": "O 65%, Na 22%"}, {"frequency_cm-1": 180, "symmetry": "A (∥ b)", "relative_intensity": 0, "raman_active": true, "kinetic_energy": "O 58%, Na 29%"}, {"frequency_cm-1": 186, "symmetry": "B (⊥ b)", "relative_intensity": 5, "raman_active": true, "kinetic_energy": "O 65%, Na 23%"}, {"frequency_cm-1": 189, "symmetry": "B (⊥ b)", "relative_intensity": 8, "raman_active": true, "kinetic_energy": "O 68%, Sr 19%"}, {"frequency_cm-1": 191, "symmetry": "B (⊥ b)", "relative_intensity": 4, "raman_active": true, "kinetic_energy": "Na 51%, O 35%"}, {"frequency_cm-1": 192, "symmetry": "A (∥ b)", "relative_intensity": 4, "raman_active": true, "kinetic_energy": "Na 50%, O 35%"}, {"frequency_cm-1": 197, "symmetry": "B (⊥ b)", "relative_intensity": 4, "raman_active": true, "kinetic_energy": "O 64%, Na 23%"}, {"frequency_cm-1": 201, "symmetry": "A (∥ b)", "relative_intensity": 1, "raman_active": true, "kinetic_energy": "O 72%"}, {"frequency_cm-1": 202, "symmetry": "A (∥ b)", "relative_intensity": 2, "raman_active": true, "kinetic_energy": "Na 52%, O 40%"}, {"frequency_cm-1": 206, "symmetry": "A (∥ b)", "relative_intensity": 0, "raman_active": true, "kinetic_energy": "O 48%, Na 24%, Sr 22%"}, {"frequency_cm-1": 216, "symmetry": "A (∥ b)", "relative_intensity": 2, "raman_active": true, "kinetic_energy": "Na 48%, O 37%"}, {"frequency_cm-1": 218, "symmetry": "B (⊥ b)", "relative_intensity": 0, "raman_active": true, "kinetic_energy": "O 41%, Na 39%"}, {"frequency_cm-1": 219, "symmetry": "B (⊥ b)", "relative_intensity": 3, "raman_active": true, "kinetic_energy": "Na 47%, O 43%"}, {"frequency_cm-1": 222, "symmetry": "A (∥ b)", "relative_intensity": 0, "raman_active": true, "kinetic_energy": "O 68%, Na 17%"}, {"frequency_cm-1": 230, "symmetry": "B (⊥ b)", "relative_intensity": 8, "raman_active": true, "kinetic_energy": "O 70%"}, {"frequency_cm-1": 231, "symmetry": "A (∥ b)", "relative_intensity": 7, "raman_active": true, "kinetic_energy": "O 54%, Sr 17%, Na 16%"}, {"frequency_cm-1": 236, "symmetry": "B (⊥ b)", "relative_intensity": 3, "raman_active": true, "kinetic_energy": "Na 42%, O 36%, Sr 15%"}, {"frequency_cm-1": 241, "symmetry": "A (∥ b)", "relative_intensity": 0, "raman_active": true, "kinetic_energy": "Na 70%, O 23%"}, {"frequency_cm-1": 243, "symmetry": "B (⊥ b)", "relative_intensity": 6, "raman_active": true, "kinetic_energy": "Na 71%, O 19%"}, {"frequency_cm-1": 254, "symmetry": "A (∥ b)", "relative_intensity": 5, "raman_active": true, "kinetic_energy": "Na 66%, O 25%"}, {"frequency_cm-1": 266, "symmetry": "B (⊥ b)", "relative_intensity": 9, "raman_active": true, "kinetic_energy": "Na 84%"}, {"frequency_cm-1": 272, "symmetry": "B (⊥ b)", "relative_intensity": 4, "raman_active": true, "kinetic_energy": "Na 59%, O 27%"}, {"frequency_cm-1": 417, "symmetry": "B (⊥ b)", "relative_intensity": 0, "raman_active": true, "kinetic_energy": "O 98%", "motion": "bends PO₄ groups"}, {"frequency_cm-1": 419, "symmetry": "A (∥ b)", "relative_intensity": 0, "raman_active": true, "kinetic_energy": "O 99%", "motion": "bends PO₄ groups"}, {"frequency_cm-1": 421, "symmetry": "A (∥ b)", "relative_intensity": 0, "raman_active": true, "kinetic_energy": "O 99%", "motion": "bends PO₄ groups"}, {"frequency_cm-1": 444, "symmetry": "B (⊥ b)", "relative_intensity": 0, "raman_active": true, "kinetic_energy": "O 98%", "motion": "bends PO₄ groups"}, {"frequency_cm-1": 559, "symmetry": "A (∥ b)", "relative_intensity": 7, "raman_active": true, "kinetic_energy": "O 74%, P 25%", "motion": "bends PO₄ groups"}, {"frequency_cm-1": 562, "symmetry": "B (⊥ b)", "relative_intensity": 4, "raman_active": true, "kinetic_energy": "O 75%, P 24%", "motion": "bends PO₄ groups"}, {"frequency_cm-1": 566, "symmetry": "A (∥ b)", "relative_intensity": 2, "raman_active": true, "kinetic_energy": "O 74%, P 25%", "motion": "bends PO₄ groups"}, {"frequency_cm-1": 577, "symmetry": "B (⊥ b)", "relative_intensity": 5, "raman_active": true, "kinetic_energy": "O 75%, P 24%", "motion": "bends PO₄ groups"}, {"frequency_cm-1": 583, "symmetry": "B (⊥ b)", "relative_intensity": 7, "raman_active": true, "kinetic_energy": "O 74%, P 24%", "motion": "bends PO₄ groups"}, {"frequency_cm-1": 588, "symmetry": "A (∥ b)", "relative_intensity": 0, "raman_active": true, "kinetic_energy": "O 77%, P 22%", "motion": "bends PO₄ groups"}, {"frequency_cm-1": 694, "symmetry": "B (⊥ b)", "relative_intensity": 2, "raman_active": true, "kinetic_energy": "O 92%", "motion": "bends CO₃ groups"}, {"frequency_cm-1": 694, "symmetry": "A (∥ b)", "relative_intensity": 0, "raman_active": true, "kinetic_energy": "O 92%", "motion": "bends CO₃ groups"}, {"frequency_cm-1": 703, "symmetry": "B (⊥ b)", "relative_intensity": 0, "raman_active": true, "kinetic_energy": "O 93%", "motion": "bends CO₃ groups"}, {"frequency_cm-1": 703, "symmetry": "A (∥ b)", "relative_intensity": 0, "raman_active": true, "kinetic_energy": "O 93%", "motion": "bends CO₃ groups"}, {"frequency_cm-1": 862, "symmetry": "A (∥ b)", "relative_intensity": 4, "raman_active": true, "kinetic_energy": "C 79%, O 21%", "motion": "bends CO₃ groups"}, {"frequency_cm-1": 864, "symmetry": "B (⊥ b)", "relative_intensity": 0, "raman_active": true, "kinetic_energy": "C 79%, O 21%", "motion": "bends CO₃ groups"}, {"frequency_cm-1": 946, "symmetry": "A (∥ b)", "relative_intensity": 3, "raman_active": true, "kinetic_energy": "O 99%", "motion": "stretches P–O symmetrically"}, {"frequency_cm-1": 947, "symmetry": "B (⊥ b)", "relative_intensity": 0, "raman_active": true, "kinetic_energy": "O 99%", "motion": "stretches P–O symmetrically"}, {"frequency_cm-1": 1025, "symmetry": "A (∥ b)", "relative_intensity": 45, "raman_active": true, "kinetic_energy": "O 58%, P 42%", "motion": "stretches P–O antisymmetrically"}, {"frequency_cm-1": 1037, "symmetry": "A (∥ b)", "relative_intensity": 16, "raman_active": true, "kinetic_energy": "O 57%, P 42%", "motion": "stretches P–O antisymmetrically"}, {"frequency_cm-1": 1042, "symmetry": "B (⊥ b)", "relative_intensity": 35, "raman_active": true, "kinetic_energy": "O 58%, P 42%", "motion": "stretches P–O antisymmetrically"}, {"frequency_cm-1": 1051, "symmetry": "B (⊥ b)", "relative_intensity": 16, "raman_active": true, "kinetic_energy": "O 58%, P 42%", "motion": "stretches P–O antisymmetrically"}, {"frequency_cm-1": 1059, "symmetry": "B (⊥ b)", "relative_intensity": 55, "raman_active": true, "kinetic_energy": "O 58%, P 42%", "motion": "stretches P–O antisymmetrically"}, {"frequency_cm-1": 1070, "symmetry": "A (∥ b)", "relative_intensity": 2, "raman_active": true, "kinetic_energy": "O 80%, P 18%", "motion": "stretches C–O symmetrically"}, {"frequency_cm-1": 1072, "symmetry": "B (⊥ b)", "relative_intensity": 2, "raman_active": true, "kinetic_energy": "O 99%", "motion": "stretches C–O symmetrically"}, {"frequency_cm-1": 1076, "symmetry": "A (∥ b)", "relative_intensity": 1, "raman_active": true, "kinetic_energy": "O 76%, P 24%", "motion": "stretches P–O antisymmetrically"}, {"frequency_cm-1": 1420, "symmetry": "B (⊥ b)", "relative_intensity": 72, "raman_active": true, "kinetic_energy": "C 72%, O 28%", "motion": "stretches C–O antisymmetrically"}, {"frequency_cm-1": 1445, "symmetry": "A (∥ b)", "relative_intensity": 5, "raman_active": true, "kinetic_energy": "C 72%, O 28%", "motion": "stretches C–O antisymmetrically"}, {"frequency_cm-1": 1462, "symmetry": "A (∥ b)", "relative_intensity": 0, "raman_active": true, "kinetic_energy": "C 72%, O 28%", "motion": "stretches C–O antisymmetrically"}, {"frequency_cm-1": 1479, "symmetry": "B (⊥ b)", "relative_intensity": 100, "raman_active": true, "kinetic_energy": "C 73%, O 27%", "motion": "stretches C–O antisymmetrically"}]}, "structure": {"cell": {"a": 5.28, "b": 6.864, "c": 9.096, "beta": 91.31}, "sites": [["Na", "2a", 0.0142, 0, 0.337], ["Na", "2a", 0.0223, 0.3264, 0.0261], ["Na", "2a", 0.4892, 0.2724, 0.4688], ["Sr", "2a", 0.4704, 0.5969, 0.1803], ["C", "2a", 0.0227, 0.071, 0.6527], ["P", "2a", 0.4909, 0.5555, 0.8256], ["O", "2a", 0.0259, 0.1135, 0.7923], ["O", "2a", 0.187, 0.5735, 0.421], ["O", "2a", 0.2313, 0.0297, 0.5892], ["O", "2a", 0.357, 0.9438, 0.0544], ["O", "2a", 0.2223, 0.5892, 0.8832], ["O", "2a", 0.4734, 0.4264, 0.6871], ["O", "2a", 0.3677, 0.2452, 0.2134]], "relaxed_in": "r²SCAN", "starting_structure": "a calculated one from the Materials Project"}, "ground_state": {"method": "r²SCAN", "program": "dft", "energy_above_hull_meV_per_atom": 10, "magnetic_order": "none"}, "notes_on_the_results": {"notes": ["The Born charges, as means over directions and each element's atoms, are 1.12 for Na, 2.38 for Sr, 1.96 for C, 2.97 for P and −1.53 for O. A line's dipole needn't follow from the mean Born charges, since their principal values run from 0.21 to 3.03 for C and from −2.55 to −0.72 for O.", "The remaining notes are on the crystal's structure and ground state.", "The crystal's relaxation moved far from the starting structure.", "Learned potentials relaxed some other structures of this formula and put them higher, and DFT didn't calculate them, so one may still be lower."]}, "run_times": {"this_property": ["r²SCAN DFPT Γ-point phonons, permittivity and Born charges with their ground state (26 atoms, 36 k-points, further k-points of its own for the field's response): 59 s on 16 vCPUs (AMD EPYC)."]}}